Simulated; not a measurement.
{"formula": "In4GeS4", "space_group": "Pa-3", "property": "Seebeck coefficient against doping and temperature", "of": {"carriers": "electrons"}, "method": {"name": "Boltzmann equation at a constant relaxation time, on HSE06's bands without spin–orbit coupling, as our own script fitted them to its levels and r²SCAN's", "program": "The DFT code and BoltzTraP2 26.3.1", "known_error": "In our only tests with gaps over 1 eV in r²SCAN, on three oxides and TiCoSb, whose gaps reach 2.2 eV, it fell short of all 14 measured coefficients, typically by a third. Those tests were with spin–orbit coupling. Our checks add no k-points between the lines that a note describes, so a value can occasionally be off by several times what they show, above all where many bands cross near an edge, as in a supercell."}, "notes": ["Each mass is that of one parabolic band with as many electrons and the same conductivity or Seebeck coefficient.", "While one sign of carrier conducts, the coefficient depends on how the relaxation time changes with energy, and not on its length. The second set of values has scattering in proportion to the density of states, which in doped crystals missed measurements by more, nearly always falling short, and sometimes had the wrong sign.", "The highest power factor is sought among the dopings of 10¹⁷ to 10²¹ per cm³ that give the coefficient the carriers' own sign, and leave the Fermi level within 0.5 eV of the gap.", "Doping only moves the Fermi level in the static crystal's bands, which is crude at 10²¹ per cm³. Phonon drag and polarons are left out, and whether the crystal can be so doped or so heated isn't calculated.", "The remaining notes are on the crystal's structure and ground state.", "The gap in r²SCAN is typically 20 to 30% too narrow, by our tests."], "caution": "Some of these results are doubtful; see the notes after them.", "values": {"net_doping_per_cm3": [1e+18, 1e+19, 1e+20, 1e+21], "seebeck_coefficient_microvolt_per_K": {"300 K": [-267, -102, -27, null], "600 K": [-357, -173, -53, null], "900 K": [-413, -223, -78, null]}, "seebeck_coefficient_with_scattering_by_density_of_states_microvolt_per_K": {"300 K": [-221, -66, -9, null], "600 K": [-304, -123, -18, null], "900 K": [-354, -166, -29, null]}, "conductivity_over_relaxation_time_1e18_per_ohm_m_s": {"300 K": [0.16, 1.5, 11, null], "600 K": [0.15, 1.4, 11, null], "900 K": [0.14, 1.3, 10, null]}, "fermi_level_above_the_conduction_band_bottom_eV": {"300 K": [-0.01, 0.09, 0.38, null], "600 K": [-0.08, 0.06, 0.37, null], "900 K": [-0.18, 0.02, 0.35, null]}, "conductivity_mass_in_electron_masses": {"300 K": [0.18, 0.19, 0.25, null], "600 K": [0.19, 0.2, 0.26, null], "900 K": [0.21, 0.21, 0.27, null]}, "seebeck_mass_in_electron_masses": {"300 K": [0.17, 0.17, 0.2, null], "600 K": [0.17, 0.18, 0.19, null], "900 K": [0.18, 0.18, 0.2, null]}, "highest_power_factor_over_relaxation_time_1e10_W_per_m_K2_s": {"300 K": 1.6, "600 K": 4.4, "900 K": 7.8}, "doping_at_that_power_factor_per_cm3": {"300 K": 6e+18, "600 K": 2e+19, "900 K": 3e+19}, "seebeck_coefficient_at_that_power_factor_microvolt_per_K": {"300 K": -134, "600 K": -132, "900 K": -139}, "gap_of_these_bands_eV": 2.02}, "structure": {"cell": {"a": 12.304}, "sites": [["In", "8c", 0.2237, 0.2237, 0.2237], ["In", "24d", 0.0355, 0.5603, 0.7256], ["Ge", "8c", 0.1009, 0.1009, 0.1009], ["S", "8c", 0.4234, 0.4234, 0.4234], ["S", "24d", 0.0771, 0.7464, 0.1691]], "relaxed_in": "r²SCAN", "starting_structure": "a measured one from the Crystallography Open Database"}, "ground_state": {"method": "r²SCAN", "program": "dft", "energy_above_hull_meV_per_atom": 0, "magnetic_order": "none"}, "notes_on_the_results": {"notes": ["The bands are r²SCAN's, corrected by a fit to HSE06's own levels at 32 k-points. Near the edges the fit misses a point that is left out of it by about 5 meV, on average.", "The bands have a gap of 2.02 eV, against a gap of 1.62 eV in r²SCAN.", "These bands leave out spin–orbit coupling, which in so large a cell could need more than the 108 GiB of memory that we gave a run. It would change the coefficient wherever it splits or moves a band's edge. In the DFT code's r²SCAN, the bands have a gap of 1.58 eV with it, and a gap of 1.62 eV without.", "The sums count the calculated bands' states within 1.2 eV of the band edges, with BoltzTraP2's limit on the Fermi function's argument (fd._FD_XMAX) set to 60. For the second set, our script finds the mean squared velocity at each energy in bins of 0.005 meV, on up to eight randomly shifted k-meshes.", "BoltzTraP2 interpolated the bands from 113 k-points that symmetry leaves distinct, and misses further points near the edges by about 5 meV. The crystal's lattice planes lie up to 12.3 Å apart, so each k-point near a band edge was put on a line of 12 across the zone, at right angles to those planes. As a check, the sums were repeated with lines of half as many, with other random shifts. That changes the given tables of Seebeck coefficients and conductivities by 1% or less, with a coefficient's size taken as at least 86 μV/K and at most 500.", "A null Seebeck coefficient at one doping is where the Fermi level would lie over 0.5 eV beyond the gap, which wasn't calculated."]}, "run_times": {"this_property": ["r²SCAN single point with band energies, 5 runs (72 atoms, 2×2×2 k-mesh): from 11 s (bands at 2 k-points) to 2.0 min (bands at 33 k-points) on 16 vCPUs, summing to 4.0 min.", "Gaussian-process model of a hybrid's correction to the bands, 3 runs: 1 to 3 s each on 4 vCPUs, summing to 5 s.", "HSE06 single point with band energies, 5 runs (72 atoms, 4 k-points, bands at 6 k-points, light settings): 75 s to 3.0 min each on 32 vCPUs (Intel Xeon), summing to 9.3 min.", "r²SCAN single point with band energies, 2 runs (72 atoms, 2×2×2 k-mesh, bands at 30 k-points): 2.7 to 3.9 min each on 16 vCPUs (Intel Xeon).", "BoltzTraP2, band interpolation and Boltzmann transport, 2 runs (72 atoms, 32 bands): 12 s (97 irreducible k-points) and 17 s (113 irreducible k-points) on 4 vCPUs (Intel Xeon).", "Together these used 7.9 vCPU-hours."]}}